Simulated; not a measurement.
{"formula": "CsRuInH6", "space_group": "P312", "property": "Mössbauer parameters", "of": {"nucleus": "99Ru"}, "method": {"name": "r²SCAN", "program": "dft", "known_error": "In our tests its isomer shifts missed 11 measured ones by 0.06 mm/s on average, of a range of 1.9."}, "notes": ["The parameters are for atoms at rest. Velocities are for the γ ray of 89.4 keV. The coupling is eQVzz, for the excited level's tabulated quadrupole moment Q of +231 mb (Stone, IAEA, INDC(NDS)-0833, 2021).", "The isomer shift is against Ru metal, from the density at the nucleus by a straight line that is fitted to the measured shifts of 11 sites. Four of those are complex ions, which we calculated in salts of our own choice. We haven't compared this nucleus's calculated couplings with measured ones.", "Spin–orbit coupling is left out, which can move the gradients at and beside In. In our tests it moved some heavy elements' by next to nothing, and Bi's in Bi₂Se₃ by over half.", "The remaining notes are on the crystal's structure and ground state.", "The gap in r²SCAN is typically 20 to 30% too narrow, by our tests."], "values": {"sites": {"Ru": {"isomer_shift_mm_per_s": -0.19, "quadrupole_coupling_mm_per_s": -0.01, "Vzz_1e21_V_per_m2": -0.107, "asymmetry": 0, "Vzz_axis": "along c"}}}, "structure": {"cell": {"a": 4.726, "c": 6.773}, "sites": [["Cs", "1a", 0, 0, 0], ["Ru", "1d", "1/3", "2/3", 0.5], ["In", "1f", "2/3", "1/3", 0.5], ["H", "6l", 0.0839, 0.3759, 0.3407]], "relaxed_in": "r²SCAN", "starting_structure": "a calculated one from the Alexandria database"}, "ground_state": {"method": "r²SCAN", "program": "dft", "energy_above_hull_meV_per_atom": 12, "magnetic_order": "none"}, "notes_on_the_results": {"notes": ["By Löwdin's projections, Ru's d orbitals hold 7.53 electrons, and dxy + dx²−y² − (dxz + dyz)/2 − dz² is +0.06, with z along the axis of Vzz. These counts move charge from anions to cations, so they compare only between sites with like neighbours, and to about 0.03 electron. A positive imbalance makes Vzz more positive, but uneven p orbitals, which aren't counted, often outweigh it."]}, "run_times": {"this_property": ["r²SCAN single point with electric field gradients (9 atoms, 384 k-points): 13 s on 4 vCPUs (Intel Xeon).", "r²SCAN single point (9 atoms, 384 k-points): 13 s on 4 vCPUs (Intel Xeon).", "Together these used 1.7 vCPU-minutes."]}}